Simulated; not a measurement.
{"material": "amorphous SiO₂/largely crystalline HfO₂ with an oxide layer of 50% Li and 50% Ti", "family": "dipole layers between amorphous silica and largely crystalline hafnia", "design": {"dopant": "Li", "codopant": "Ti", "share": 50}, "added_cations_1e14_per_cm2": {"Li": 3.63, "Ti": 3.63}, "method": "Learned potentials made this structure. NEP89 quenched the two films, and PET-MAD relaxed them, and then, with every mass set to 25 u, melted the middle of the stack at 5000 K, held it at 3200 K for 4.5 ps, cooled it to 1400 K in 9 ps and then to 100 K, and relaxed it. r²SCAN at 500 eV (PAW, Γ point, dipole correction) then relaxed it for up to 12 steps, towards 0.12 eV/Å. Atoms tagged 0 stayed where the potentials put them, and those tagged 2 moved as one body. The undoped stacks' and crystalline oxides' values were calculated beforehand in the DFT code, with the same PAW files. A threshold shift is the vacuum step of a blank, which is the same stack with a layer of HfO₂, less this stack's.", "check_against_measurements": "This method missed its check: for six elements, differences between mean shifts were 0.32 V off, where 0.25 was allowed and predicting no change gives 0.44. That supports a large change's direction, and not its size. The other quantities are unchecked. No measured shift was compared for Li. Measured with Ti alone, in other stacks: about +0.25 V for 1 nm of its oxide (Maeng et al., Applied Physics Letters 96, 082905, 2010).", "limits": "There is no silicon channel, gate metal or fixed charge, and the layer was put at the interface by hand. The potentials have no explicit long-range electrostatics. PET-MAD's energies favour large dipoles more than r²SCAN's do, so it probably exaggerates differences between layers. The slab's free faces can set its gap. The melt's height is fixed by an assumed volume for each oxide, which the added thickness mostly repeats.", "note": "This is one small glass. Its step scatters from glass to glass by 0.6 to 1.2 V, depending on the layer, so only the mean of many is a prediction. A state's shares are as the DFT code divides it among the atoms, and another division would give other shares.", "zero_of_the_shifts": "The blank only adds HfO₂ to HfO₂, which should shift nothing, yet its vacuum step lies 0.26 ± 0.05 V from that of the stack with no layer, for an unknown cause. So the zero of these shifts is unsure by about that much, and those from the blank were mostly more negative than the measured ones.", "threshold_shift_of_all_cells_V": {"mean": -0.652, "standard_error": 0.075, "cells": 128, "mean_from_the_stack_with_no_layer": -0.387}, "r2SCAN": {"vacuum_step_hafnia_less_silica_eV": -0.673, "slab_gap_eV": 3.147, "highest_filled_state_shares": {"Si": 0.0, "O": 0.94, "Hf": 0.05, "Li": 0.0, "Ti": 0.0}, "lowest_empty_state_shares": {"Si": 0.0, "O": 0.22, "Hf": 0.03, "Li": 0.0, "Ti": 0.76}, "threshold_shift_V": -1.239, "largest_force_left_eV_per_angstrom": 0.073, "dopants": {"Li": {"effective_coordination_number": 3.26, "oxygen_bond_angstrom": 1.944, "share_of_its_oxygens_on_Si": 0.92, "share_of_its_oxygens_on_Hf": 0.58}, "Ti": {"effective_coordination_number": 4.14, "oxygen_bond_angstrom": 1.836, "share_of_its_oxygens_on_Si": 0.13, "share_of_its_oxygens_on_Hf": 0.87}}, "Si_O_Si_bridges": 41, "oxygens_on_one_Si": 16, "O_O_bonds": 0}, "structure_from_the_learned_potentials": {"cell_angstrom": [10.5, 10.5, 28.0], "elements": "Si Si O O O O Si Si O Si Si Si O O Si O O O O O Si Si Si O Si Si O O Si Si O Si O O O O O Si Si O O O O O O O O O O O Si O Si O O O Si O O O Si O O O O O O O O Si Si O O O O O O O O Hf Hf O Hf Hf O O Hf O O Hf Hf O O O Hf O O O O O O O Hf O O Hf Hf Hf Hf O O Hf Hf O O O Hf Hf O O O O O O Hf O O Hf Hf O O O O Hf O O Hf O O O Hf O Hf O Li O Ti Li O O Ti Ti Li O O O Ti O Li O O O", "tags": "010100010111011111010101011000001110111100011011101101011010000110011010122222112222222112211212121211111112222112212221112122121212211111221111111111111111111111", "positions_angstrom": [[0.085, 1.847, 6.203], [1.102, 8.208, 9.289], [5.733, 1.923, 8.865], [9.228, 0.062, 12.129], [9.48, 2.924, 5.572], [9.494, 8.159, 6.143], [8.336, 3.964, 6.198], [8.342, 0.445, 15.35], [6.788, 7.422, 5.913], [3.826, 3.685, 11.312], [6.967, 1.855, 9.942], [1.593, 2.532, 12.925], [6.843, 3.628, 5.624], [0.282, 6.091, 14.374], [3.552, 8.798, 10.904], [2.352, 3.628, 11.978], [6.064, 4.998, 13.882], [1.569, 8.765, 14.446], [8.656, 5.58, 6.094], [2.245, 5.923, 16.602], [0.212, 9.227, 6.494], [9.283, 1.414, 13.071], [4.4, 2.756, 8.47], [4.668, 2.379, 11.913], [8.275, 7.118, 6.575], [8.631, 7.46, 9.724], [1.949, 8.894, 10.532], [4.267, 8.167, 5.131], [3.259, 9.254, 5.882], [3.869, 7.798, 8.25], [1.657, 8.867, 5.77], [5.261, 3.991, 5.885], [0.982, 0.51, 16.762], [7.844, 6.359, 10.58], [9.291, 4.943, 12.322], [4.216, 2.88, 5.26], [3.998, 10.341, 11.212], [4.03, 0.933, 12.394], [6.004, 4.31, 15.346], [3.659, 3.403, 9.727], [1.594, 2.156, 5.654], [10.28, 0.24, 6.007], [2.362, 7.375, 8.678], [4.51, 8.191, 9.69], [7.765, 1.024, 13.942], [8.092, 7.309, 8.195], [8.358, 1.523, 9.177], [4.598, 5.072, 11.574], [7.179, 3.462, 10.528], [3.715, 9.208, 7.452], [8.714, 3.787, 11.306], [8.251, 8.958, 10.269], [5.203, 6.975, 5.811], [4.558, 4.918, 15.935], [8.313, 3.641, 7.779], [3.989, 7.919, 12.19], [7.871, 9.886, 11.552], [0.012, 2.103, 7.804], [10.296, 7.366, 9.78], [4.516, 6.73, 7.25], [3.172, 1.799, 5.931], [5.078, 5.465, 5.185], [3.427, 1.845, 7.542], [0.19, 2.058, 12.396], [9.721, 3.582, 10.029], [3.462, 0.288, 5.374], [4.916, 3.97, 7.497], [4.934, 0.368, 13.596], [6.85, 0.632, 11.035], [9.313, 2.744, 8.673], [9.381, 5.367, 13.924], [0.502, 9.185, 8.112], [2.832, 2.34, 19.14], [4.286, 4.247, 21.056], [1.809, 2.492, 22.813], [4.618, 5.997, 22.867], [9.868, 2.49, 22.868], [1.809, 5.994, 22.814], [5.542, 7.673, 14.428], [7.411, 8.14, 14.939], [3.175, 9.494, 21.34], [7.058, 9.495, 22.812], [5.763, 7.743, 22.442], [0.511, 4.239, 22.443], [4.285, 0.745, 21.056], [1.758, 7.744, 20.855], [0.51, 7.74, 22.442], [2.883, 5.875, 14.163], [3.527, 7.819, 17.648], [0.514, 0.74, 22.443], [8.426, 9.493, 21.34], [8.478, 1.299, 16.791], [5.509, 1.204, 17.734], [9.538, 0.741, 21.055], [4.585, 6.306, 13.305], [7.008, 7.74, 20.855], [0.56, 9.278, 19.001], [1.809, 9.492, 22.813], [9.297, 3.987, 17.788], [7.06, 5.996, 22.815], [0.089, 2.152, 19.076], [8.371, 9.56, 19.187], [7.326, 4.422, 18.516], [0.773, 8.047, 16.649], [3.871, 10.156, 16.259], [1.483, 7.541, 18.651], [0.6, 4.094, 18.929], [3.174, 5.996, 21.341], [5.76, 0.743, 22.443], [4.617, 9.493, 22.867], [7.056, 2.492, 22.812], [5.198, 0.899, 15.51], [7.392, 7.775, 18.672], [9.868, 5.991, 22.865], [1.758, 4.243, 20.857], [1.215, 3.594, 17.022], [8.425, 2.49, 21.341], [8.425, 5.991, 21.34], [4.615, 2.496, 22.869], [7.725, 2.502, 19.204], [7.678, 7.587, 16.751], [5.982, 9.332, 18.499], [9.536, 4.239, 21.056], [9.906, 1.263, 14.704], [3.175, 2.495, 21.34], [7.008, 0.742, 20.856], [1.43, 3.207, 14.385], [5.76, 4.244, 22.444], [7.307, 0.655, 18.62], [7.005, 4.245, 20.857], [8.278, 6.016, 19.266], [1.758, 0.745, 20.856], [9.536, 7.742, 21.053], [4.223, 5.906, 17.797], [5.103, 3.976, 18.398], [2.923, 5.891, 19.255], [1.263, 0.584, 18.82], [9.247, 4.067, 14.882], [4.286, 7.745, 21.054], [9.868, 9.491, 22.867], [9.956, 2.844, 16.26], [0.305, 6.056, 18.882], [2.608, 4.179, 15.62], [5.91, 2.723, 15.024], [7.833, 7.072, 12.262], [5.912, 6.397, 18.54], [4.272, 9.449, 17.86], [6.34, 5.265, 10.355], [7.035, 4.571, 16.534], [3.614, 2.478, 16.298], [4.221, 2.49, 18.016], [0.538, 9.609, 15.703], [5.352, 9.076, 13.093], [9.155, 9.474, 15.279], [8.38, 2.631, 12.393], [8.337, 6.609, 14.032], [1.588, 7.034, 15.132], [2.579, 1.243, 13.016], [6.614, 2.398, 13.182], [3.109, 9.943, 19.137], [7.219, 8.91, 12.688], [6.827, 10.172, 15.744]]}, "structure_after_r2SCAN": {"cell_angstrom": [10.5, 10.5, 28.0], "elements": "Si Si O O O O Si Si O Si Si Si O O Si O O O O O Si Si Si O Si Si O O Si Si O Si O O O O O Si Si O O O O O O O O O O O Si O Si O O O Si O O O Si O O O O O O O O Si Si O O O O O O O O Hf Hf O Hf Hf O O Hf O O Hf Hf O O O Hf O O O O O O O Hf O O Hf Hf Hf Hf O O Hf Hf O O O Hf Hf O O O O O O Hf O O Hf Hf O O O O Hf O O Hf O O O Hf O Hf O Li O Ti Li O O Ti Ti Li O O O Ti O Li O O O", "tags": "010100010111011111010101011000001110111100011011101101011010000110011010122222112222222112211212121211111112222112212221112122121212211111221111111111111111111111", "positions_angstrom": [[0.085, 1.847, 6.203], [1.093, 8.196, 9.284], [5.733, 1.923, 8.865], [9.204, -0.019, 12.119], [9.48, 2.924, 5.572], [9.494, 8.159, 6.143], [8.336, 3.964, 6.198], [8.29, 0.34, 15.315], [6.788, 7.422, 5.913], [3.8, 3.645, 11.3], [6.965, 1.819, 9.934], [1.556, 2.46, 12.882], [6.843, 3.628, 5.624], [0.233, 5.959, 14.345], [3.53, 8.765, 10.899], [2.321, 3.569, 11.955], [5.986, 4.916, 13.871], [1.511, 8.645, 14.404], [8.656, 5.58, 6.094], [2.157, 5.807, 16.567], [0.212, 9.227, 6.494], [9.252, 1.332, 13.054], [4.4, 2.756, 8.47], [4.643, 2.336, 11.894], [8.275, 7.118, 6.575], [8.633, 7.421, 9.716], [1.926, 8.862, 10.541], [4.267, 8.167, 5.131], [3.259, 9.254, 5.882], [3.869, 7.798, 8.25], [1.657, 8.867, 5.77], [5.261, 3.991, 5.885], [0.943, 0.381, 16.716], [7.86, 6.307, 10.563], [9.247, 4.871, 12.32], [4.216, 2.88, 5.26], [3.972, 10.317, 11.156], [4.006, 0.884, 12.358], [5.916, 4.194, 15.314], [3.636, 3.389, 9.714], [1.594, 2.156, 5.654], [10.28, 0.24, 6.007], [2.362, 7.375, 8.678], [4.503, 8.17, 9.693], [7.725, 0.93, 13.91], [8.092, 7.309, 8.195], [8.359, 1.512, 9.163], [4.57, 5.03, 11.557], [7.17, 3.418, 10.526], [3.715, 9.208, 7.452], [8.692, 3.718, 11.305], [8.244, 8.91, 10.261], [5.203, 6.975, 5.811], [4.475, 4.788, 15.921], [8.313, 3.641, 7.779], [3.954, 7.886, 12.186], [7.84, 9.824, 11.541], [0.012, 2.103, 7.804], [10.297, 7.334, 9.76], [4.516, 6.73, 7.25], [3.172, 1.799, 5.931], [5.078, 5.465, 5.185], [3.427, 1.845, 7.542], [0.157, 1.971, 12.362], [9.718, 3.555, 10.038], [3.462, 0.288, 5.374], [4.916, 3.97, 7.497], [4.903, 0.29, 13.55], [6.838, 0.577, 11.005], [9.313, 2.744, 8.673], [9.318, 5.26, 13.923], [0.502, 9.185, 8.112], [2.75, 2.167, 19.109], [4.167, 4.085, 21.019], [1.691, 2.33, 22.776], [4.5, 5.835, 22.83], [9.749, 2.328, 22.831], [1.691, 5.832, 22.777], [5.481, 7.594, 14.433], [7.359, 8.042, 14.918], [3.057, 9.332, 21.303], [6.94, 9.334, 22.775], [5.645, 7.581, 22.405], [0.393, 4.077, 22.406], [4.167, 0.583, 21.02], [1.639, 7.583, 20.818], [0.392, 7.579, 22.405], [2.844, 5.775, 14.137], [3.437, 7.669, 17.611], [0.395, 0.578, 22.406], [8.308, 9.331, 21.303], [8.418, 1.169, 16.765], [5.448, 1.076, 17.68], [9.419, 0.58, 21.018], [4.531, 6.245, 13.286], [6.89, 7.578, 20.818], [0.468, 9.136, 18.951], [1.691, 9.33, 22.776], [9.206, 3.853, 17.769], [6.941, 5.834, 22.778], [0.005, 2.008, 19.007], [8.273, 9.409, 19.157], [7.237, 4.257, 18.478], [0.703, 7.924, 16.595], [3.809, 10.028, 16.226], [1.394, 7.394, 18.6], [0.508, 3.97, 18.913], [3.056, 5.834, 21.304], [5.642, 0.581, 22.406], [4.499, 9.331, 22.83], [6.937, 2.33, 22.775], [5.127, 0.783, 15.478], [7.314, 7.62, 18.644], [9.75, 5.829, 22.828], [1.64, 4.082, 20.82], [1.139, 3.488, 16.998], [8.306, 2.328, 21.304], [8.307, 5.829, 21.303], [4.497, 2.335, 22.832], [7.624, 2.342, 19.172], [7.612, 7.482, 16.721], [5.896, 9.188, 18.459], [9.417, 4.077, 21.02], [9.855, 1.169, 14.68], [3.057, 2.334, 21.303], [6.889, 0.581, 20.819], [1.368, 3.125, 14.342], [5.642, 4.083, 22.407], [7.226, 0.5, 18.577], [6.887, 4.083, 20.82], [8.17, 5.852, 19.229], [1.64, 0.584, 20.818], [9.418, 7.58, 21.016], [4.138, 5.761, 17.772], [5.013, 3.83, 18.375], [2.808, 5.719, 19.209], [1.18, 0.435, 18.779], [9.171, 3.957, 14.868], [4.168, 7.583, 21.017], [9.749, 9.329, 22.83], [9.886, 2.732, 16.254], [0.199, 5.932, 18.846], [2.528, 4.062, 15.597], [5.82, 2.611, 14.969], [7.899, 7.03, 12.243], [5.816, 6.276, 18.489], [4.187, 9.295, 17.824], [6.333, 5.234, 10.364], [6.951, 4.431, 16.502], [3.536, 2.353, 16.267], [4.143, 2.338, 17.985], [0.483, 9.49, 15.66], [5.324, 8.993, 13.085], [9.1, 9.37, 15.24], [8.354, 2.551, 12.377], [8.279, 6.503, 14.029], [1.534, 6.919, 15.088], [2.555, 1.183, 12.982], [6.581, 2.287, 13.161], [3.019, 9.783, 19.103], [7.184, 8.835, 12.664], [6.769, 10.073, 15.702]]}, "run_times": ["melt and quench of 2 cells with the learned potential PET-MAD, 64 runs (162 atoms): 2,114 to 5,623 s each on 4 vCPUs (AMD EPYC, Intel Xeon).", "r²SCAN relaxation, 128 runs (162 atoms): 72 to 1,006 s each on 16 vCPUs (AMD EPYC, Intel Xeon).", "HSE06 single point, 4 runs (162 atoms): 407 to 1,090 s each on 16 vCPUs (AMD EPYC, Intel Xeon)."]}